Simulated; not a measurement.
{"reaction": "[RuO₂F₃(H₂O)]⁻ + 2 H⁺ + 2 e⁻ ⇌ [RuF₃(OH)₂(H₂O)]⁻", "what": "Reduction of Ru(VI) with 3 × fluoride, at a net charge of −1, to Ru(IV), with a proton for each electron", "ligand": {"name": "fluoride", "as_a_neutral_molecule": "HF", "SMILES_without_its_movable_protons,_and_with_its_donors_numbered": "[F-:1]"}, "about": "An equilibrium in water at 25 °C and infinite dilution, of the sort that decides what wet etches, cleans and polishes dissolve and keep in solution. A complex here has one central atom, and is given in its lowest form found, with whatever number of bound waters that has. Ions and ligands are crossed to fill series, so many of these species would really precipitate, polymerise or react further, or form too slowly to be seen, and none of that is considered.", "series": ["Reduction of M(VI) with 3 × fluoride, at a net charge of −1, to M(IV), with a proton for each electron", "Reduction of Ru(VI) with 3 × L, at a net charge of −1, to Ru(IV), with a proton for each electron", "Reduction of Ru(VI) with n × fluoride, at a net charge of −1, to Ru(IV), with a proton for each electron", "Reduction of Ru(VI) with 3 × fluoride, at a net charge of q, to Ru(IV), with a proton for each electron"], "method": {"solvent": "There are two models of the water, both inside a continuum. The fuller one gives each solute 12 explicit outer waters, beyond any that are bound to its centre. The other has no outer waters. The continuum has no hydrogen bonds, and hydrates small or highly charged ions too weakly, so without outer waters a reaction that neutralises charge is often too favourable by many powers of ten.", "structures": "The learned potential OrbMol-v2, with a cheap continuum and corrections from DFT, searched the number of bound waters, the donors, the protons' places, the shape and the conformation. The lowest forms were then relaxed in B3LYP-D4 by PySCF, in C-PCM water with SMD's radii, with def2-SVP on H to F, def2-TZVP on heavier atoms (less the main groups' f functions), and diffuse functions on N, chalcogens and halogens. They were ranked by their free energy in ωB97M-V, the main method, less 8 kJ/mol for each bound water, which is our estimate of its gain from outer waters. The lowest was given outer waters, as were any close second and any likely form with one or two more bound waters, which may last only among outer ones. The lowest of those was then taken, by that method and the potential's vibrations, or by DFT's own where those were in doubt. It's used in every method. The model with no outer waters uses the form from which that cluster was begun, which needn't be its own lowest. Except under its clusters, a species is described below as it is with no outer waters.", "outer_waters": "The learned potential searched about 250 arrangements of the outer waters on that form, and B3LYP-D4 relaxed the whole of the likeliest cluster in which the solute keeps its protons and ligands. Its vibrations are from one-sided differences of DFT's forces, less the potential's estimate of their anharmonic error. A solute X has the chemical potential of X(H₂O)₁₂, less that of (H₂O)₁₂ at a twelfth of the liquid's concentration. One minimum so stands for the liquid's many arrangements. Bound waters may come off as it relaxes, which leaves more than 12 outer ones, and those further ones are subtracted at water's own chemical potential. The solute's conformation isn't searched again among the waters, so it may keep an inner hydrogen bond that they would really open. A free ligand, or an ion with only water's ligands, usually has the mean of two or three independent searches. Any CCSD(T) value with outer waters is ωB97M-V's, plus what CCSD(T) changes in the reaction without them, in which each proton is for this counted as H₃O⁺ less H₂O. There is none if a species has another form among the waters.", "free_energies": "All methods share the terms for nuclear motion: a rigid rotor with B3LYP-D4's unscaled harmonic vibrations, from differences of its forces, with Grimme's free-rotor entropy for modes under about 100 cm⁻¹. Small imaginary wavenumbers, which waters' nearly free turns often give, count as real. The terms include the spin's multiplicity and the symmetry number, which for a complex and its clusters is that of its donors on the nearest ideal polyhedron, halved if it's chiral and its ligand isn't. A linear complex has the whole molecule's, if that is larger. Other forms, conformers and orbital degeneracy aren't counted. Solutes are at 1 mol/L, and water is the pure liquid.", "stand_ins": "So it searched again, with a closed-shell element standing in for the centre, for the forms and outer waters of [RuO₂F₃(H₂O)]⁻, and for the forms and outer waters of [RuF₃(OH)₂(H₂O)]⁻. DFT relaxed both results with the real element, and the second was taken if it was clearly lower or a new form.", "energies": "Final energies are single points by PySCF, in the def2-TZVPD basis with density fitting, in SMD's continuum of water at 25 °C, with SMD18's radii for Br and I and at least 2 Å for each metal. Elements past Kr have def2's scalar-relativistic core potentials, and there is no other relativity, no spin–orbit coupling and no counterpoise correction. The second continuum is C-PCM, with 1.2 times the van der Waals radii (1.32 Å for H, and at least 2.4 Å for metals) and no surface tensions. The values in a vacuum are on the same structures. There most ions with two or more negative charges don't bind their last electrons, which only the basis holds in. Open shells are unrestricted. Several fillings of the centre's open shell were tried where its levels lie close.", "water": "With outer waters, a water molecule's chemical potential is the step from (H₂O)₁₂ to (H₂O)₁₃, by the means of about 16 searches of each. Without them, it's that of one molecule in the continuum, at 55.34 mol/L.", "electrons": "The electron is at the standard hydrogen electrode, with H₂ gas at 1 bar calculated in the same method.", "properties": "Charges, spins and Wiberg's bond orders are of ωB97M-V's orbitals in SMD, in intrinsic atomic orbitals that are built on the free atoms' Hartree–Fock orbitals. The frontier levels are that calculation's too, where the lowest empty one is often a diffuse state, and the dipole is about the centre of mass.", "tests": "Of 464 species that were searched again with twice the starts, 13 came out over 14 kJ/mol lower with outer waters, which is 2.5 powers of ten in a constant, and 13 as much higher. The largest fall was 25 kJ/mol. Of 925 searches of outer waters on ions that had several, 1 ended over 25 kJ/mol above their middle one, or the lower of two. Such a stray is left out, but wouldn't be noticed in a complex with a ligand, which nearly always has only one. In 189 reactions with no outer waters, ωB97M-V/def2-QZVPPD was 2.9 kJ/mol from the main method on average (4.2% of their free energies' mean size). In 189 reactions with no outer waters, ωB97M-V by Psi4 was 0.9 kJ/mol from the main method on average (1.3% of their free energies' mean size).", "runs": "The runs below include those on rival forms, whose warnings needn't apply to the forms that are used."}, "results": [{"model": "with 12 outer waters", "equation": "[RuO₂F₃(H₂O)]⁻ + 2 H⁺ + 2 e⁻ ⇌ [RuF₃(OH)₂(H₂O)]⁻", "known_error": "Against 76 potentials that were measured, or follow from measured constants, ωB97M-V's values with 12 outer waters were 0.20 V off on average (34% of their mean size), with a mean error of +0.12. The other methods' average misses were: PBE0-D3(BJ) 0.19, r²SCAN-D4 0.31, CCSD(T) 0.08 (on 12). Between like-charged cases that differ only in the ion or the ligand, the 104 changes were off by 35% of their measured mean size, and 96% of the 83 of 0.2 V or more had the right sign. Within one oxidation state, the 46 changes were off by 14% of their measured mean size, and 100% of the 35 of 0.2 V or more had the right sign. The check of ωB97M-V, whose marks were 0.3 V, 50% and 85%, was passed. For the 6 with this case's charges, the mean error was +0.17, with a standard deviation of 0.39. Too few have this ion or this ligand to give an error for those.", "scatter": "Independent searches of one solute's outer waters scatter by about 6 kJ/mol, which here is a standard deviation of about 0.04 in the value.", "standard potential against the hydrogen electrode, in V": {"ωB97M-V": 1.61, "PBE0-D3(BJ)": 1.37, "r²SCAN-D4": 0.98}, "agreement": "The 3 methods agree in sign, and span 0.63, or 39% of ωB97M-V's value. They share the structures and the model of the water, whose errors aren't in that spread."}, {"model": "with no outer waters", "equation": "[RuO₂F₃(H₂O)]⁻ + 2 H⁺ + 2 e⁻ ⇌ [RuF₃(OH)₂(H₂O)]⁻", "known_error": "Against 76 potentials that were measured, or follow from measured constants, ωB97M-V's values with no outer waters were 0.47 V off on average (83% of their mean size), with a mean error of +0.43. The other methods' average misses were: PBE0-D3(BJ) 0.36, r²SCAN-D4 0.27, LC-ωPBE-D3(BJ) 0.44, CCSD(T) 0.29 (on 12). Between like-charged cases that differ only in the ion or the ligand, the 104 changes were off by 29% of their measured mean size, and 99% of the 83 of 0.2 V or more had the right sign. Within one oxidation state, the 46 changes were off by 18% of their measured mean size, and 100% of the 35 of 0.2 V or more had the right sign. The check of ωB97M-V, whose marks were 0.3 V, 50% and 85%, was missed. For the 6 with this case's charges, the mean error was +0.29, with a standard deviation of 0.45. Too few have this ion or this ligand to give an error for those.", "standard potential against the hydrogen electrode, in V": {"ωB97M-V": 1.46, "PBE0-D3(BJ)": 1.24, "r²SCAN-D4": 0.83, "LC-ωPBE-D3(BJ)": 1.46}, "agreement": "The 4 methods agree in sign, and span 0.63, or 43% of ωB97M-V's value. They share the structures and the model of the water, whose errors aren't in that spread.", "in_another_continuum": {"ωB97M-V in C-PCM": 1.39}}], "change_per_unit_of_pH_V": -0.059, "free_energy's_parts_kJ_per_mol, with H₂ as the reductant": {"ωB97M-V energy in a vacuum": -273.8, "ωB97M-V SMD solvation": -65.9, "B3LYP-D4 nuclear motion, with spin and symmetry": 57.8, "total with no outer waters": -281.9, "ωB97M-V change to the model with outer waters": -29.1, "total with 12 outer waters": -310.9}, "species": [{"species": "[RuO₂F₃(H₂O)]⁻", "spin": "triplet", "spins_tried": ["triplet", "singlet"], "ωB97M-V_⟨S²⟩": 2.009, "coordination_number": 6, "shape": "distorted octahedral", "opposite_each_other": ["F and F", "F and O", "H₂O and O"], "bonds_to_the_centre": [{"donor": "F", "B3LYP-D4_lengths_Å": [1.953, 1.957, 1.958], "ωB97M-V_bond_orders": [0.4, 0.41, 0.41]}, {"donor": "O", "B3LYP-D4_lengths_Å": [1.701, 1.712], "ωB97M-V_bond_orders": [1.58, 1.52]}, {"donor": "H₂O", "B3LYP-D4_lengths_Å": [2.304], "ωB97M-V_bond_orders": [0.16]}], "ωB97M-V_charges_e": {"Ru": 1.92, "F, on average": -0.66, "O, on average": -0.53, "H₂O": 0.11}, "ωB97M-V_spin_on_the_centre": 1.06, "most_positive_proton": {"on": "O", "ωB97M-V_charge_e": 0.433, "B3LYP-D4_bond_length_Å": 0.972}, "ωB97M-V_levels_eV": {"highest filled": -10.01, "lowest empty": -1.708}, "ωB97M-V_dipole_D": 5.84, "ωB97M-V_SMD_solvation_energy_kJ_per_mol": -276.3, "B3LYP-D4_zero_point_energy_kJ_per_mol": 96.7, "symmetry_number": 1, "searched": {"relaxations by the learned potential": 704, "constitutions ranked by DFT": 21, "forms that DFT began to relax": 36}, "other_forms": [{"form": "[RuO₂F₃]⁻", "spin": "triplet", "shape": "trigonal bipyramidal", "donors": {"F": 3, "O": 2}, "free_energy_above_it_with_no_outer_waters_kJ_per_mol": {"ωB97M-V": -11.1, "PBE0-D3(BJ)": -16.7, "r²SCAN-D4": -3.9, "LC-ωPBE-D3(BJ)": -17.7}}, {"form": "[RuO₂F₃]⁻", "spin": "singlet", "shape": "trigonal bipyramidal", "donors": {"F": 3, "O": 2}, "free_energy_above_it_with_no_outer_waters_kJ_per_mol": {"ωB97M-V": 6.6, "PBE0-D3(BJ)": 11.1, "r²SCAN-D4": 23.3, "LC-ωPBE-D3(BJ)": 13.4}}], "B3LYP-D4_harmonic_wavenumbers_cm⁻¹": "132 158 178 206 227 245 248 261 291 314 359 471 488 513 521 636 871 927 1564 3738 3818", "B3LYP-D4_atoms_Å": "Ru 0.000 0.000 0.000; F -1.646 0.889 -0.580; F 1.629 -0.714 0.816; F -0.674 0.193 1.822; O 0.853 0.519 -1.391; O -0.603 -1.547 -0.368; O 0.707 2.059 0.753; H 0.141 2.374 1.478; H 0.685 2.756 0.076", "forms_compared_with_outer_waters": {"about": "Each is from its own search, and as DFT left it. Their free energies are by ωB97M-V and the learned potential's vibrations, and are unsure by about 10 kJ/mol. ", "forms": [{"form": "[RuO₂F₃(H₂O)]⁻", "spin": "triplet", "shape": "octahedral", "donors": {"F": 3, "O": 2, "H₂O": 1}, "free_energy_kJ_per_mol": 0}, {"form": "[RuO₂F₃]⁻", "spin": "triplet", "shape": "trigonal bipyramidal", "donors": {"F": 3, "O": 2}, "free_energy_kJ_per_mol": 16}]}, "its_clusters_with_outer_waters": [{"hydrogen_bonds_given_to_the_outer_waters": 2, "hydrogen_bonds_taken_from_them": 5, "ωB97M-V_charge_on_them_e": -0.03, "B3LYP-D4_bonds_to_the_centre_Å": {"F": [1.939, 1.952, 1.988], "O": [1.704, 1.72], "H₂O": [2.219]}, "ωB97M-V_chemical_potential_less_that_with_no_outer_waters_kJ_per_mol": 3.2}], "the_first_cluster's_B3LYP-D4_atoms_Å": "Ru 0.000 0.000 0.000; F -1.636 1.017 -0.492; F 1.534 -0.950 0.710; F -0.932 -0.458 1.653; O 0.979 0.913 -1.080; O -0.526 -1.353 -0.893; O 0.477 1.642 1.413; H -0.313 1.942 1.962; H 0.846 2.476 0.999; O 4.470 -0.003 1.755; H 3.758 0.327 2.360; H 5.293 0.371 2.106; O -0.954 4.938 1.363; H -1.030 5.892 1.515; H -0.011 4.764 1.128; O 2.373 0.871 3.290; H 1.690 1.142 2.633; H 2.560 1.673 3.800; O -2.007 3.684 -0.883; H -1.681 4.169 -0.088; H -1.867 2.736 -0.673; O 3.839 1.267 -0.608; H 4.047 0.751 0.210; H 2.883 1.138 -0.756; O -3.639 1.436 1.400; H -2.995 1.112 0.740; H -4.109 2.164 0.931; O -4.658 3.604 -0.054; H -3.769 3.711 -0.468; H -5.246 3.352 -0.782; O -1.565 2.625 2.790; H -2.369 2.242 2.360; H -1.476 3.525 2.408; O 4.104 3.790 0.391; H 4.512 3.691 1.264; H 4.066 2.869 0.020; O 1.389 3.948 0.419; H 2.378 3.983 0.478; H 1.179 3.903 -0.542; O 0.462 3.504 -2.165; H 0.614 2.553 -1.995; H -0.460 3.656 -1.850; O 0.760 4.119 -4.848; H 0.663 3.915 -3.888; H 1.245 4.957 -4.873"}, {"species": "[RuF₃(OH)₂(H₂O)]⁻", "spin": "triplet", "spins_tried": ["triplet", "singlet"], "ωB97M-V_⟨S²⟩": 2.009, "coordination_number": 6, "shape": "octahedral", "opposite_each_other": ["F and F", "F and OH", "H₂O and OH"], "bonds_to_the_centre": [{"donor": "F", "B3LYP-D4_lengths_Å": [1.921, 1.923, 2.007], "ωB97M-V_bond_orders": [0.52, 0.52, 0.37]}, {"donor": "OH", "B3LYP-D4_lengths_Å": [1.918, 1.945], "ωB97M-V_bond_orders": [0.75, 0.67]}, {"donor": "H₂O", "B3LYP-D4_lengths_Å": [2.142], "ωB97M-V_bond_orders": [0.25]}], "ωB97M-V_charges_e": {"Ru": 1.78, "F, on average": -0.66, "OH, on average": -0.49, "H₂O": 0.17}, "ωB97M-V_spin_on_the_centre": 1.64, "most_positive_proton": {"on": "O", "ωB97M-V_charge_e": 0.442, "B3LYP-D4_bond_length_Å": 0.973}, "ωB97M-V_levels_eV": {"highest filled": -9.381, "lowest empty": -0.73}, "ωB97M-V_dipole_D": 7.1, "ωB97M-V_SMD_solvation_energy_kJ_per_mol": -342.2, "B3LYP-D4_zero_point_energy_kJ_per_mol": 152.9, "symmetry_number": 1, "searched": {"relaxations by the learned potential": 704, "constitutions ranked by DFT": 30, "forms that DFT began to relax": 39}, "other_forms": [{"form": "[RuF₃(OH)₂(H₂O)]⁻", "spin": "singlet", "shape": "octahedral", "donors": {"F": 3, "OH": 2, "H₂O": 1}, "free_energy_above_it_with_no_outer_waters_kJ_per_mol": {"ωB97M-V": 52.4, "PBE0-D3(BJ)": 66.0, "r²SCAN-D4": 68.2, "LC-ωPBE-D3(BJ)": 68.9}}], "B3LYP-D4_harmonic_wavenumbers_cm⁻¹": "122 156 169 199 207 221 229 247 265 284 291 344 358 451 501 506 524 577 616 709 919 1080 1578 3725 3734 3743 3801", "B3LYP-D4_atoms_Å": "Ru 0.000 0.000 0.000; F 0.499 0.967 1.686; F -0.582 1.680 -0.732; F 0.444 -1.653 0.873; O -0.589 -0.949 -1.592; O -1.978 -0.262 0.779; O 1.797 0.253 -0.622; H 0.110 -1.028 -2.262; H -2.270 0.419 1.409; H -2.680 -0.334 0.109; H 1.936 -0.156 -1.494", "its_clusters_with_outer_waters": [{"hydrogen_bonds_given_to_the_outer_waters": 4, "hydrogen_bonds_taken_from_them": 7, "ωB97M-V_charge_on_them_e": -0.15, "B3LYP-D4_bonds_to_the_centre_Å": {"F": [1.929, 1.946, 2.001], "OH": [1.927, 1.951], "H₂O": [2.079]}, "ωB97M-V_chemical_potential_less_that_with_no_outer_waters_kJ_per_mol": -25.9}], "the_first_cluster's_B3LYP-D4_atoms_Å": "Ru 0.000 0.000 0.000; F 0.584 0.274 1.894; F 0.663 1.791 -0.374; F -0.738 -1.718 0.476; O -0.600 -0.248 -1.840; O -1.828 0.862 0.489; O 1.731 -0.768 -0.356; H 0.125 -0.594 -2.397; H -2.321 0.438 1.256; H -2.488 1.019 -0.248; H 1.954 -0.753 -1.313; O -3.048 -1.384 -2.147; H -3.164 -1.634 -3.076; H -2.111 -1.066 -2.079; O 1.917 -0.481 -3.137; H 2.503 -0.809 -3.835; H 1.873 0.502 -3.238; O -0.849 -0.471 4.009; H -0.530 -1.380 4.212; H -0.279 -0.176 3.261; O 0.580 -3.715 1.793; H 0.034 -3.058 1.313; H 1.497 -3.392 1.639; O -3.087 -0.235 2.537; H -2.320 -0.413 3.148; H -3.424 -1.109 2.289; O -1.406 1.899 -3.263; H -1.137 1.073 -2.777; H -1.712 1.610 -4.135; O 2.976 -2.392 1.343; H 3.757 -2.779 0.920; H 2.577 -1.766 0.676; O -3.608 1.238 -1.464; H -3.045 1.688 -2.124; H -3.609 0.300 -1.770; O 2.863 -1.748 4.078; H 2.959 -1.934 3.120; H 2.013 -2.175 4.313; O 0.302 -2.967 4.377; H 0.021 -3.695 4.951; H 0.345 -3.338 3.455; O -1.112 3.821 -1.165; H -0.505 3.192 -0.730; H -1.350 3.347 -1.984; O 1.465 2.227 -3.005; H 0.540 2.260 -3.324; H 1.347 2.159 -2.036"}], "run_times": ["a search by a learned potential (OrbMol-v2, with a cheap continuum), with single points and forces by B3LYP-D4 in C-PCM water in PySCF, 4 runs (11 to 14 atoms): 105 to 230 s each on 8 vCPUs (AMD EPYC, Intel Xeon).", "relaxation of the likeliest forms by B3LYP-D4 in C-PCM water, in PySCF, 6 runs (9 to 12 atoms): 306 to 827 s each on 8 vCPUs (AMD EPYC).", "a search by a learned potential (OrbMol-v2, with a cheap continuum and a closed-shell stand-in for the centre), with single points and forces by B3LYP-D4 in C-PCM water in PySCF, 4 runs (11 to 12 atoms): 141 to 241 s each on 8 vCPUs (AMD EPYC).", "relaxation of the likeliest forms by B3LYP-D4 in C-PCM water, in PySCF, 3 runs (3 to 9 atoms): 17 to 386 s each on 4 vCPUs (AMD EPYC, Intel Xeon).", "a search by a learned potential (OrbMol-v2, with a cheap continuum), with single points by B3LYP-D4 in C-PCM water in PySCF (3 atoms): 18 s on 8 vCPUs (AMD EPYC).", "vibrations by B3LYP-D4 in C-PCM water, in PySCF, 6 runs (2 to 11 atoms): 5 to 323 s each on 4 vCPUs (AMD EPYC, Intel Xeon).", "def2-TZVPD single points in PySCF, in four functionals in SMD water, and in ωB97M-V also in C-PCM and a vacuum, 21 runs (2 to 11 atoms): 5 to 403 s each on 4 vCPUs (AMD EPYC, Intel Xeon).", "a search of outer waters by a learned potential (OrbMol-v2, with a cheap continuum), 3 runs (42 to 47 atoms): 406 to 774 s each on 32 vCPUs (AMD EPYC, Intel Xeon).", "relaxation with outer waters by B3LYP-D4 in C-PCM water, in PySCF, 6 runs (42 to 47 atoms): 818 to 2,276 s each on 16 vCPUs (AMD EPYC).", "a search of outer waters by a learned potential (OrbMol-v2, with a cheap continuum), with a closed-shell stand-in for the centre, 3 runs (42 to 47 atoms): 511 to 1,257 s each on 32 vCPUs (AMD EPYC, Intel Xeon).", "def2-TZVPD single points in PySCF, in three functionals in SMD water, 3 runs (42 to 47 atoms): 1,190 to 1,212 s each on 16 vCPUs (AMD EPYC).", "vibrations with outer waters by B3LYP-D4 in C-PCM water, in PySCF, 4 runs (45 to 47 atoms): 1,698 to 2,066 s each on 32 vCPUs (AMD EPYC, Intel Xeon).", "vibrations by B3LYP-D4 in C-PCM water, in PySCF (11 atoms): 154 s on 16 vCPUs (AMD EPYC).", "relaxation by B3LYP-D4 in C-PCM water, in PySCF (2 atoms): 17 s on 4 vCPUs (AMD EPYC)."]}